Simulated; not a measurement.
{"formula": "KNaMnH9", "space_group": "Pnma", "property": "refractive index and optical absorption", "method": {"name": "r²SCAN by independent particles, moved to HSE06's gap, without excitons, local fields, phonons or spin–orbit coupling", "program": "dft", "known_error": "In our tests on 54 crystals with direct gaps over 1.2 eV, it missed the refractive index measured below the gap by 3% on average, while Abbe numbers were about a quarter too high, and absorption near the edge was often only half the measured."}, "notes": ["The onsets share the error of HSE06's gap. In our tests on eight compounds of Cr, Fe, Co or Ni without moments, HSE06's gap was always wider than the measured one, by 0.5 to 2.3 eV, about as much as it lay above plain r²SCAN's.", "Coordinates of k are in the reciprocal axes of the conventional cell.", "The remaining notes are on the crystal's structure and ground state.", "The gap in r²SCAN is typically 20 to 30% too narrow, by our tests."], "values": {"refractive_index_at_long_wavelengths": 1.76, "electronic_permittivity": 3.1, "refractive_index_at_589_nm": 1.79, "refractive_index_at_589_nm_by_polarisation": {"along a": 1.8, "along b": 1.79, "along c": 1.79}, "birefringence_at_long_wavelengths": 0.006, "birefringence_at_589_nm": 0.006, "abbe_number": 34, "onset_of_direct_absorption_at_1_per_μm_eV": 5.77, "onset_above_band_gap_eV": 0.24, "onset_of_direct_absorption_at_10_per_μm_eV": 5.94, "direct_absorption_at_589_nm_per_μm": 0, "efficiency_of_an_ideal_solar_cell_0.5_μm_thick_by_direct_absorption_percent": 0.0}, "structure": {"cell": {"a": 8.806, "b": 5.235, "c": 9.65}, "sites": [["K", "4c", 0.0273, 0.25, 0.1749], ["Na", "4c", 0.1355, 0.25, 0.5741], ["Mn", "4c", 0.2726, 0.25, 0.8828], ["H", "4c", 0.1025, 0.25, 0.8612], ["H", "4c", 0.3318, 0.25, 0.0313], ["H", "4c", 0.3725, 0.25, 0.7556], ["H", "8d", 0.1015, 0.5471, 0.3956], ["H", "8d", 0.1932, 0.0414, 0.9686], ["H", "8d", 0.2269, 0.0422, 0.7789]], "relaxed_in": "r²SCAN", "starting_structure": "a guess, made by putting other elements into another crystal's structure, and relaxing or resizing it with learned potentials"}, "ground_state": {"method": "r²SCAN", "program": "dft", "energy_above_hull_meV_per_atom": 0, "magnetic_order": "none"}, "notes_on_the_results": {"notes": ["Every transition is moved up by 1.11 eV, which makes the least direct gap 5.68 eV, as in HSE06. The band gap in HSE06 is 5.53 eV, and without phonons nothing is absorbed between the two.", "The transition across r²SCAN's least direct gap, at a point near k = (0.04, 0.39, 0.03), is weak: its Kane energy 2|p|²/m is 0.04 eV, as a mean over polarisations (0.12 along a, 0.00 along b and 0.00 along c). That is summed over the 2 transitions within about 0.03 eV of the lowest. The first transition at that point whose mean Kane energy is 1 eV or more lies 1.01 eV higher.", "Some polarisation reaches 1 per μm at 5.69 eV, and at 5.96 eV all of them do, a spread of 0.27 eV. By axis, it is first reached at 5.69 eV along a, 5.96 eV along b and 5.81 eV along c.", "Up to 13 eV, the mean ε₂, smoothed by 0.1 eV, has peaks of 1.4 at 6.1 eV, 2.1 at 6.8 eV and 6.8 at 7.9 eV."]}, "run_times": {"this_property": ["HSE06 single point with band energies (48 atoms, 18 k-points, bands at 8 k-points): 44 s on 16 vCPUs (Intel Xeon).", "r²SCAN single point with independent-particle optics (48 atoms, 54 k-points, 216 bands, k·p interpolation between the k-points): 74 s on 16 vCPUs (Intel Xeon).", "r²SCAN single point with independent-particle optics (48 atoms, 54 k-points, 1 k-point for the optics, 96 empty bands): 17 s on 16 vCPUs (Intel Xeon).", "Together these used 36 vCPU-minutes."]}}